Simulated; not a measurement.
{"formula": "Cs2SnSe3", "space_group": "C2/m", "property": "lattice thermal conductivity", "of": {"temperature_K": 600}, "method": {"name": "the phonons' Boltzmann equation with three-phonon, four-phonon and isotope scattering, and wave-like tunnelling between branches, on forces from r²SCAN+rVV10", "program": "The DFT code, phono3py 4.13 and FourPhonon 1.3, with our own scripts for the force constants", "known_error": "In our tests near 300 K, some in PBEsol, crystals that were too anharmonic for this method or had imaginary modes came out at 0.3 to 4 times the measured value."}, "notes": ["An element's sites are numbered in the order in which the structure lists them.", "Wavevectors q are in the reciprocal axes of the conventional cell.", "The values leave out spin–orbit coupling.", "The remaining notes are on the crystal's structure and ground state.", "The gap in r²SCAN+rVV10 is typically 20 to 30% too narrow, by our tests."], "caution": "Some of these results are doubtful; see the notes after them.", "structure": {"cell": {"a": 14.515, "b": 7.469, "c": 10.479, "beta": 123.91}, "sites": [["Cs", "4i", 0.0863, 0, 0.3662], ["Cs", "4i", 0.3054, 0, 0.1792], ["Sn", "4i", 0.3794, 0, 0.8106], ["Se", "4g", 0, 0.2424, 0], ["Se", "4i", 0.1948, 0, 0.7707], ["Se", "4i", 0.3901, 0, 0.5834]], "relaxed_in": "r²SCAN+rVV10", "starting_structure": "a measured one from the Crystallography Open Database"}, "values": {"conductivity_W_per_m_K": null}, "ground_state": {"method": "r²SCAN+rVV10", "program": "dft", "energy_above_hull_meV_per_atom": 0, "magnetic_order": "none"}, "notes_on_the_results": {"notes": ["The conductivity isn't settled, since in displacements as large as thermal motion's at 600 K the cubic forces are 32.5% of the harmonic ones, and we trust force constants of the lattice at rest only up to 30%. The fitted force constants give no imaginary phonon.", "Its phonons' widths are on average 17.4% of their frequencies, counting none as over 100%, where we trust this perturbation theory only up to 8%. Without four-phonon scattering, whose calculated rates are unsure once they are so high, the mean width would be 8.5%. The solution itself came to 0.23 W/(m K), as a mean over directions. That and the figures below may be far off, and count as no values. In our tests, crystals that were too anharmonic mostly came out at 0.4 to 0.9 times their measured conductivities, but CuI at 4 times. The force constants were fitted to the forces in 118 randomly displaced supercells, with Born charges found by perturbation theory with r²SCAN.", "By direction, the solution came to 0.21 W/(m K) along a, 0.23 along b and 0.19 along c, and its principal values are 0.18, 0.23 and 0.27. The lowest lies 24° from c.", "The heat capacity is 1.05 MJ/(m³ K). In displacements as large as classical thermal motion's, the cubic forces are 32% of the harmonic ones. The strongest bonds set that figure, which says little of a loosely held atom. Over all the modes, most of which carry little heat, the phonons' widths are on average 17.4% of their frequencies, and would be 8.5% without four-phonon scattering. Four-phonon collisions make 45% of the scattering of those that carry the heat.", "Half of the heat is carried by phonons below 23 cm⁻¹, and nine tenths below 67, in a spectrum that reaches 282 and whose widest gap runs from 120 to 168. Half is carried by free paths of over 1.2 nm, in modes that hold 2.7% of the heat capacity. Half is carried by phonons that are faster than 1.3 km/s, and half by those that live longer than 0.94 ps. These medians follow whichever modes still carry the heat, so more scattering can raise them.", "By frequency, in steps of 25 cm⁻¹ from zero, the shares of the heat are 53, 29, 9, 1, 1, 0, 0, 1, 1 and 4%, with 2% above 250. By branch, counted from the lowest at each wavevector, the first 6 carry 19, 23, 12, 8, 4 and 4%, and the other 30 together 31%.", "These are the 8 modes with the largest shares of the heat on this mesh of 770 wavevectors, each with its number of equivalent wavevectors, its frequency, speed and lifetime, and their joint share: branch 2 at q = (1/5, 0, 0), ×2, 6 cm⁻¹, 1.7 km/s, 14 ps, 2.0%; branch 3 at q = (0, 1/11, 0), ×2, 11 cm⁻¹, 2.8 km/s, 6.6 ps, 1.9%; branch 4 at q = (0, 0, 1/7), ×2, 16 cm⁻¹, 2.8 km/s, 4.6 ps, 1.7%; branch 3 at q = (1/5, 1/11, −1/7), ×4, 13 cm⁻¹, 2.1 km/s, 4.5 ps, 1.6%; branch 2 at q = (0, 0, 1/7), ×2, 7 cm⁻¹, 1.7 km/s, 9.0 ps, 1.2%; branch 2 at q = (2/5, 1/11, −1/7), ×4, 13 cm⁻¹, 2.3 km/s, 3.7 ps, 1.2%; branch 2 at q = (0, 1/11, 0), ×2, 3 cm⁻¹, 0.75 km/s, 59 ps, 1.2%; branch 1 at q = (1/5, 1/11, 0), ×4, 7 cm⁻¹, 1.6 km/s, 6.1 ps, 1.1%. The modes nearest Γ also stand for the longer waves that the mesh misses, so their shares, and those of the lowest frequencies, depend on the mesh. The four-phonon rates are sampled at random, so the lifetime and share of a mode that is scattered mostly that way can be far off.", "It would be 47% higher without four-phonon scattering, the same with one isotope of each element, and 1% lower by relaxation times, which treat every collision as resisting the flow. Tunnelling between modes gives 58% of it, or 0.13 W/(m K), which is left out of the shares of the heat above. Our own correction for the longest sound waves, which phono3py's mesh samples poorly, gives 3% of the conductivity. In grains of 100 nm, whose walls scatter every phonon, it is 0.22 W/(m K), or 96% as much. That includes 0.13 W/(m K) of tunnelling, which was calculated again with the walls' scattering added to the modes' widths. Of the heat in those grains, tunnelling aside, half is carried below 24 cm⁻¹ and nine tenths below 68, and the lowest three branches carry 52%. With tunnelling, the conductivity within such a grain is 0.20 W/(m K) along a, 0.23 along b and 0.19 along c. Tunnelling isn't calculated again for the mean values without four-phonon scattering and with one isotope of each element, but is held at 0.13 W/(m K).", "By the fitted force constants, the lowest optical mode at Γ is 15 cm⁻¹, with 60% of its kinetic energy on Se (37% on Se2 and 23% on Se1) and 36% on Cs (36% on Cs2); and the lowest mode of the waves that double the cell, at q = (0, 0, 1/2), is 11 cm⁻¹, moving the atoms mostly along b, with 55% of its kinetic energy on Se (34% on Se2 and 20% on Se1) and 38% on Cs (32% on Cs2). Under 40 cm⁻¹ the fit can be off by tens of cm⁻¹, and can hide a weak instability. A mode can be low because its atoms are heavy, so these shares needn't show which atom is held most loosely.", "At 600 K its phonons are strongly damped. Heat then also shifts their frequencies, which is left out, and can change the value by a third or more.", "A separate calculation of its harmonic spectrum, by frozen waves, found no imaginary mode at its own wavevectors."]}, "run_times": {"this_property": ["Drawing of randomly displaced supercells: 2 s on 4 vCPUs (Intel Xeon).", "r²SCAN+rVV10 single point, 76 runs: from 14 s (36 atoms, 4 k-points) to 4.5 min (60 atoms, 4 k-points) on 4 vCPUs, summing to 75 min.", "r²SCAN+rVV10 single point, 38 runs: from 6 s (36 atoms, 4 k-points) to 86 s (60 atoms, 2×2×2 k-mesh) on 16 vCPUs, summing to 11 min.", "r²SCAN+rVV10 single point, 8 runs: from 3 s (48 atoms, 2×2×2 k-mesh) to 4 s (60 atoms, 6 k-points) on one H100 GPU, summing to 27 s.", "r²SCAN DFPT permittivity and Born charges with their ground state (12 atoms, 36 k-points, further k-points of its own for the field's response): 4.4 min on 4 vCPUs (Intel Xeon 6975P-C).", "phono3py and FourPhonon, phonon Boltzmann transport with three-phonon scattering and randomly sampled four-phonon processes, after a fit of force constants to given forces (12 atoms, 770 three-phonon q-points): 8.8 min on 16 vCPUs (AMD EPYC).", "Together these used 10 vCPU-hours and 27 s of an H100."]}}